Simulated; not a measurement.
{"formula": "Nb4SnB2P", "space_group": "P-6m2", "property": "plasma frequency and Fermi velocity", "method": {"name": "r²SCAN", "program": "The DFT code and BoltzTraP2 26.3.1", "known_error": "In our tests on 28 metals, its plasma frequencies missed the measured ones by 13% in the median and were mostly too high, most of all in the magnets Fe and FeSn, at 1.7 and 2.6 times the measured."}, "notes": ["BoltzTraP2 interpolated the bands from 176 irreducible k-points. The sums over the Fermi surface are at 300 K, without spin–orbit coupling. The plasma frequency is Drude's, unscreened. All electrons are taken to have one mean free path λ, which isn't calculated. Correlations that make electrons heavier are left out.", "The remaining notes are on the crystal's structure and ground state.", "r²SCAN puts grey tin, the reference for Sn, about 0.1 eV per atom too far below white tin, the metal (against the real difference in Mehl et al., arXiv:2010.07168). So a metal's formation energy can be about 0.1 eV too high for each Sn atom, as our fit to measured intermetallics also finds, with a wide scatter. That changes its energy above the hull only where elemental Sn is a competing phase."], "values": {"plasma_frequency_eV": 3.53, "rms_fermi_velocity_1e5_m_per_s": 4.48, "resistivity_times_mean_free_path_1e-16_ohm_m2": 18.9, "lowest_plasma_frequency_eV": 3.46, "highest_plasma_frequency_eV": 3.56, "resistivity_times_mean_free_path_along_best_axis_1e-16_ohm_m2": 17.7, "resistivity_times_mean_free_path_along_worst_axis_1e-16_ohm_m2": 22.1}, "structure": {"cell": {"a": 3.326, "c": 12.785}, "sites": [["Nb", "2g", 0, 0, 0.368], ["Nb", "2h", "1/3", "2/3", 0.1767], ["Sn", "1a", 0, 0, 0], ["B", "2i", "2/3", "1/3", 0.2693], ["P", "1d", "1/3", "2/3", 0.5]], "relaxed_in": "r²SCAN", "starting_structure": "a calculated one from the Open Quantum Materials Database"}, "ground_state": {"method": "r²SCAN", "program": "dft", "energy_above_hull_meV_per_atom": 59, "magnetic_order": "none"}, "notes_on_the_results": {"notes": ["The plasma frequency is 3.56 eV in the ab plane and 3.46 along c, with a root mean square of 3.53. On their own k-mesh, these sums have 0.36 states per eV and atom at the Fermi level.", "The resistivity times λ is 17.7 × 10⁻¹⁶ Ω m² in the ab plane and 22.1 along c, with a harmonic mean of 18.9."]}, "run_times": {"this_property": ["r²SCAN single point with band energies, 2 runs (8 atoms, 432 k-points): 17 s (bands at 72 k-points) and 21 s (bands at 176 k-points) on 4 vCPUs (AMD EPYC).", "r²SCAN single point with band energies (8 atoms, 432 k-points, bands at 320 k-points): 14 s on 16 vCPUs (AMD EPYC).", "BoltzTraP2, band interpolation and Boltzmann transport, 2 runs (8 atoms, 6 bands): 4 s (72 irreducible k-points) and 5 s (176 irreducible k-points) on 4 vCPUs (AMD EPYC).", "Together these used 6.9 vCPU-minutes."]}}